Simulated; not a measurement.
{"formula": "SrZn2P2", "space_group": "P-3m1", "property": "electric field gradients and quadrupole couplings", "method": {"name": "r²SCAN", "program": "dft", "known_error": "In our tests on 74 crystals, 83 quadrupole couplings of various elements lay typically 10% from the measured ones, and within 25% four times in five, though small ones can be far off."}, "notes": ["The gradients are for atoms at rest. Vzz is the tensor's principal value of largest size. A coupling is the size of eQVzz/h, for the isotope's tabulated quadrupole moment Q (Stone, IAEA, INDC(NDS)-0833, 2021)."], "structure": {"cell": {"a": 4.08, "c": 7.101}, "sites": [["Sr", "1a", 0, 0, 0], ["Zn", "2d", "1/3", "2/3", 0.3708], ["P", "2d", "1/3", "2/3", 0.7243]], "relaxed_in": "r²SCAN", "starting_structure": "a calculated one from the Materials Project"}, "values": {"sites": {"Sr": {"Vzz_1e21_V_per_m2": -1.58, "asymmetry": 0.0, "isotope": "87Sr", "quadrupole_coupling_size_MHz": 11.6, "highest_NQR_line_MHz": 1.94}, "Zn": {"Vzz_1e21_V_per_m2": 1.28, "asymmetry": 0.0, "Vzz_axis": "along c (towards a neighbouring P)", "isotope": "67Zn", "quadrupole_coupling_size_MHz": 3.76, "highest_NQR_line_MHz": 1.13}, "P": {"Vzz_1e21_V_per_m2": -1.17, "asymmetry": 0.0}}}, "ground_state": {"method": "r²SCAN", "program": "dft", "energy_above_hull_meV_per_atom": 0, "magnetic_order": "none"}, "notes_on_the_results": {"notes": ["The remaining notes are on the crystal's structure and ground state.", "At its size, the gap in r²SCAN is typically 20 to 40% too narrow, by our tests, and can be under half the real one."]}, "run_times": {"this_property": ["r²SCAN single point with electric field gradients (5 atoms, 450 k-points): 4 s on 4 vCPUs (AMD EPYC)."]}}